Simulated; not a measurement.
{"property": "formation energy and charge levels of a defect in a 2D semiconductor or insulator", "host": "monolayer SnSe₂ (1T)", "formula": "SnSe2", "defect": "an adatom of Al", "symbol": "Al_ad", "series": ["Adatoms on monolayer SnSe₂, with what is put in changing", "Monolayers with Al as an adatom, with the host changing"], "method": "Plane-wave PAW DFT in our DFT code, on a free-standing monolayer that repeats only in its plane, with no symmetry and no vibrations. r²SCAN+rVV10 made 97 rough relaxations in a cell of 36 sites at one k-point, from different sites, remade bonds, random moves and net spins, and from the lowest neutral shapes among 120 relaxations in the learned potential PET-MAD and in another. r²SCAN+rVV10 relaxed the lowest few at each charge in the main cell of 108 sites at Γ, and HSE06, which has no dispersion here, relaxed the lowest few of those, and each charge's shape at the next. r²SCAN+rVV10 also tried HSE06's lowest. rev-vdW-DF2 relaxed only r²SCAN+rVV10's lowest, or failing that HSE06's. Each of these three functionals has its own lattice, which is held. Forces were brought under 0.025 eV/Å. The charges from −2 to +2 were tried. The screened hybrid is a single point on HSE06's structure. It is r²SCAN with a share of exact exchange that follows the sheet's calculated screening, from 10% at short range to 100% at long range. Spin–orbit coupling is only in the values that name it, which are single points with any moment along the normal. Each listed charge's lowest state in the main cell was tested by our DFT code's search for lower electronic states. A charged cell is corrected to a lone defect by our own form of the dielectric-slab correction (after Komsa and others, Phys. Rev. X 4, 031044), with r²SCAN+rVV10's static polarisabilities and the far atoms' potentials.", "lab_check_and_known_error": "This kind missed its lab check for levels, sites and ionisation energies, and passed it for the type of doping. The levels were measured by tunnelling in Mo and W dichalcogenides on substrates, while these sheets are free, and are themselves uncertain by 0.1 to 0.35 eV. With spin–orbit shifts added, HSE06's one-electron levels missed 21 measured depths by 0.30 eV on average (14% of the gap, against a mark of 10%), mostly by being shallower, and ordered 87% of clearly different pairs rightly. Its charge transition levels missed 12 by 0.29 eV (15%), the screened hybrid's by 0.27 (14%), and both ordered only 55% rightly. HSE06 had the measured type of doping in 24 of 26 cases, and the site, shape or spin in 10 of 14, some of them measured on thicker crystals, and two hosts' ionisation energies missed by 3% on average. Before doubtful measurements were set aside those were 25 of 29, 10 of 15 and, for three hosts, 6%. No formation energy was checked against a measurement. In r²SCAN+rVV10, and mostly in Mo and W dichalcogenides, a cell about twice as large moved formation energies and levels by 0.02 eV on average (under 1% of the mean energy or gap), though a shallow carrier's can move by 0.2. In that functional VASP repeated 49 formation energies to 0.02 eV on average (0.7% of their mean size), and 99 levels to under 0.01 eV (0.3% of the gap). In 59 cases from across this kind, a search with three times the starts found an HSE06 state that was over 0.1 eV lower (4% of a typical gap) at 10 of 195 charges, by up to 0.85 eV, though at none in a Mo or W dichalcogenide.", "definitions": "A defect counts as named while its guests stay near their sites and no other atom leaves its own by most of a bond. Other defects of the same atoms, such as swaps, weren't searched in full. Charge transition levels are thermodynamic, between the lowest shapes and spins found at each charge, and include the weakly screened energy of charging a sheet in vacuum. Of the band gaps, only the screened hybrid's and G₀W₀'s have that energy too, so a level just beyond another method's edge (a negative depth) can be inside a free sheet's gap. The screened hybrid's depths can be a few tenths of an eV too large, as its gap is mostly wider than G₀W₀'s and lacks spin–orbit coupling. A substrate or a dielectric would narrow the gap, and make donors and acceptors shallower. A carrier spreads over the cell if its mean weight on the outer half of the atoms is over 60% of that on all. A charge that is only such a carrier isn't counted, and a method that doesn't hold a charge has no value for its levels. A defect that is positive at mid-gap acts as a donor, and one that is negative as an acceptor, while a neutral one may still be a deep trap. There two charges are given where a level lies within 0.1 eV, and a neutral defect's spread carrier counts as given up. The screening length is 2π times the in-plane polarisability. One-electron levels are Kohn–Sham eigenvalues above that method's valence band, aligned by the far atoms with no charge correction. They're among the ten bands on either side of the last filled one, less those that spread over the cell. Without spin or spin–orbit coupling each holds two electrons. HSE06's solid reservoirs have r²SCAN+rVV10's cells, which are scaled to its own minimum unless they hold layers, chains or molecules. In a limit that is rich in one of the host's elements, the monolayer sets the other's, and no further compound is considered. A method in which the monolayer is unstable against its elements has no such limits. Heights count from the bent sheet, and nearest atoms are in Å from the defect's middle, with z along the normal. Moments are Hirshfeld's. A small v is a vacancy.", "notes": ["At the charge -1, HSE06 didn't hold a further electron at the defect.", "At the charge -2, r²SCAN+rVV10 didn't hold a further electron at the defect.", "In the screened hybrid the charge +2 isn't listed as stable, since it's the lowest only at Fermi levels where the perfect sheet itself traps carriers, or within 0.05 eV of those."], "host_values": {"lattice_constants_Å": {"HSE06": [3.823], "r²SCAN+rVV10": [3.815], "rev-vdW-DF2": [3.848]}, "bonds_in_HSE06_Å": {"Sn–Se": [2.7]}, "band_gap_eV": {"HSE06": 1.52, "screened hybrid": 2.36, "r²SCAN+rVV10": 1.1, "rev-vdW-DF2": 0.71, "r²SCAN+rVV10 with spin–orbit coupling": 1.08, "G₀W₀ from r²SCAN, on HSE06's structure": 2.19}, "valence_band_from_the_vacuum_eV": {"HSE06": -6.58, "screened hybrid": -7.05, "r²SCAN+rVV10": -6.34, "rev-vdW-DF2": -6.17, "r²SCAN+rVV10 with spin–orbit coupling": -6.29}, "static_screening_length_in_r²SCAN+rVV10_Å": 57.8, "carriers_trapped_by_the_perfect_sheet": {"about": "In the same cells and methods, the sheet with no defect was searched for a pair of holes or of electrons that traps itself, from joined atoms and broken bonds, and in HSE06 for a single carrier, from a few distortions. A positive depth means that they are lower trapped than in the band, and a negative one that the state is metastable. No barrier to trapping was calculated, and none of this was checked against a measurement.", "states": [{"carriers": "two holes", "structure_in_HSE06": "Of the host's atoms, these have drawn together: Se–Se from 3.82 to 2.39 Å. Of the host's atoms, these have drawn apart: Se–Sn from 2.70 to 3.85 Å (×2). The sheet bends by 0.2 Å across the cell.", "transition": "(+2/0)", "above_the_valence_band_eV": {"HSE06": -0.08, "screened hybrid": 0.24, "r²SCAN+rVV10": -0.44}}]}, "formation_energy_eV_per_formula_unit": {"HSE06": -1.22, "r²SCAN+rVV10": -1.11, "rev-vdW-DF2": -0.81}}, "formation_energy_when_neutral_eV": {"caution": "Some of these results are doubtful; see the notes after them.", "from fcc Al": {"HSE06": -0.51, "r²SCAN+rVV10": -0.55, "rev-vdW-DF2": -0.96}, "notes_on_the_results": {"caution": ["A carrier spreads over the cell, so this value depends on the cell's size. In r²SCAN+rVV10 it moves by +0.18 eV from Γ to the zone's boundary. At the charge 0 the adatom has sunk in and pushed the atom under it towards the other face, nearly as a split interstitial, so this isn't a plain adatom's value."]}}, "energy_released_as_the_free_neutral_atom_joins_the_sheet_eV": {"HSE06": 3.94, "r²SCAN+rVV10": 4.28, "rev-vdW-DF2": 4.31}, "charge_with_the_Fermi_level_at_mid_gap": {"HSE06": "+1", "screened hybrid": "+1", "r²SCAN+rVV10": "+1", "rev-vdW-DF2": "+1"}, "charges_stable_within_the_gap": {"HSE06": [1, 0], "screened hybrid": [1, 0]}, "charge_transition_levels": [{"transition": "(+2/+1)", "caution": "Some of these results are doubtful; see the notes after them.", "from_the_vacuum_eV": {"HSE06": -6.93, "screened hybrid": -6.97, "r²SCAN+rVV10": -6.94, "rev-vdW-DF2": -6.96, "r²SCAN+rVV10 with spin–orbit coupling": -6.93}, "above_the_valence_band_eV": {"HSE06": -0.35, "screened hybrid": 0.08, "r²SCAN+rVV10": -0.61, "rev-vdW-DF2": -0.79, "r²SCAN+rVV10 with spin–orbit coupling": -0.63}, "below_the_conduction_band_eV": {"HSE06": 1.87, "screened hybrid": 2.28, "r²SCAN+rVV10": 1.71, "rev-vdW-DF2": 1.5, "r²SCAN+rVV10 with spin–orbit coupling": 1.71}, "notes_on_the_results": {"caution": ["At the charges +2 and +1 the adatom has sunk in and pushed the atom under it towards the other face, nearly as a split interstitial, so this isn't a plain adatom's value. In HSE06 and the screened hybrid the perfect sheet's own level for trapped holes is deeper than this one or within 0.2 eV of it, so in this step the defect holds them little better, if at all. At the charge +2 the same atoms were 0.7 eV lower as another defect, in r²SCAN+rVV10's rough search, which may be this same form."]}}, {"transition": "(+1/0)", "caution": "Some of these results are doubtful; see the notes after them.", "from_the_vacuum_eV": {"HSE06": -5.43, "screened hybrid": -5.45, "r²SCAN+rVV10": -5.57, "rev-vdW-DF2": -5.79, "r²SCAN+rVV10 with spin–orbit coupling": -5.56}, "above_the_valence_band_eV": {"HSE06": 1.15, "screened hybrid": 1.6, "r²SCAN+rVV10": 0.76, "rev-vdW-DF2": 0.39, "r²SCAN+rVV10 with spin–orbit coupling": 0.73}, "below_the_conduction_band_eV": {"HSE06": 0.37, "screened hybrid": 0.76, "r²SCAN+rVV10": 0.34, "rev-vdW-DF2": 0.32, "r²SCAN+rVV10 with spin–orbit coupling": 0.34}, "notes_on_the_results": {"caution": ["A carrier spreads over the cell, so this is a shallow, band-like level whose depth is mostly set by the cell's size, above all in the screened hybrid. In r²SCAN+rVV10 it moves by +0.16 eV from Γ to the zone's boundary. At the charges +1 and 0 the adatom has sunk in and pushed the atom under it towards the other face, nearly as a split interstitial, so this isn't a plain adatom's value."]}}], "agreement_of_the_methods": "HSE06, r²SCAN+rVV10 and rev-vdW-DF2 agree on the sign of the formation energy from the elements, and span 0.45 eV, or 47% of the largest. HSE06, screened hybrid, r²SCAN+rVV10 and rev-vdW-DF2 agree on its charge at mid-gap. From the vacuum, the 4 functionals' (+2/+1) levels span 0.04 eV, or 3% of HSE06's gap. From the vacuum, the 4 functionals' (+1/0) levels span 0.36 eV, or 24% of HSE06's gap.", "states": [{"charge": 2, "method": "HSE06", "net_spin_μB": 1, "structure": "One Sn lies 1.23 Å along the normal from a site of Sn, with 3 Se at 2.53 Å and 1 Al at 2.75 Å. From it, that site's other neighbours are 3 Se at 3.76 Å. One Al lies 1.52 Å along the normal from a site of Sn, with 3 Se at 2.35 Å and 1 Sn at 2.75 Å.", "largest_moments_μB": ["Sn 0.25", "Al 0.10", "Se 0.09", "Se 0.09", "Se 0.08", "Se 0.06", "Se 0.06"], "Bader_charges_e": ["Sn +0.83", "Al +2.09"], "one_electron_levels_in_the_gap_eV": {"HSE06": ["0.83: down, empty, 60% on Se, 30% on Sn, 10% on Al"], "r²SCAN+rVV10 with spin–orbit coupling": ["0.37: empty"]}, "charge_correction_eV": 2.27, "nearest_atoms": ["Sn 0.00 0.00 -1.27", "Al 0.00 0.00 1.48", "Se -2.03 -1.17 1.67", "Se 2.03 -1.17 1.67", "Se 0.00 2.34 1.67", "Se 2.14 1.24 -1.83", "Se 0.00 -2.46 -1.84", "Se -2.14 1.24 -1.84", "Sn 1.95 -3.39 -0.03", "Sn 1.97 3.38 -0.02", "Sn -1.96 3.38 -0.02", "Sn -3.91 0.01 -0.02", "Sn 3.91 0.01 -0.02", "Sn -1.95 -3.39 -0.03"], "next_states_found": [{"higher_by_eV": {"HSE06": 0.43}, "net_spin_μB": 1, "structure": "One Al lies 0.76 Å beyond the sheet's outer plane of atoms, in line with a site of Se on the sheet's far side along the normal, with 3 Se at 2.29 (×2) and 2.31 Å. Of the host's atoms, these have drawn apart: Se–Sn from 2.70 to 3.30 Å (×2) and Se–Sn from 2.70 to 3.32 Å. The sheet bends by 0.2 Å across the cell."}]}, {"charge": 1, "method": "HSE06", "net_spin_μB": 0, "structure": "One Al lies 1.53 Å from the sheet's middle plane, in line with a site of Sn along the normal, with 3 Se at 2.39 Å and 1 Sn at 2.56 Å. Of the host's atoms, these have drawn apart: Se–Sn from 2.70 to 3.73 Å (×3). The sheet bends by 0.1 Å across the cell.", "Bader_charges_e": ["Al +2.12"], "one_electron_levels_in_the_gap_eV": {"HSE06": ["0.16: filled, 66% on Se, 24% on Sn, 10% on Al"], "r²SCAN+rVV10 with spin–orbit coupling": ["0.08 (×2): filled"]}, "charge_correction_eV": 0.58, "nearest_atoms": ["Al 0.00 0.00 1.39", "Se 2.05 -1.18 1.70", "Se 0.00 2.37 1.70", "Se -2.05 -1.18 1.70", "Sn 0.00 0.00 -1.17", "Se 2.16 1.25 -1.85", "Se 0.00 -2.49 -1.85", "Se -2.16 1.25 -1.85", "Sn 1.94 3.34 -0.03", "Sn -1.92 -3.35 -0.03", "Sn -3.87 0.01 -0.03", "Sn -1.94 3.34 -0.03", "Sn 1.92 -3.35 -0.03", "Sn 3.87 0.01 -0.03"]}, {"charge": 0, "method": "HSE06", "net_spin_μB": 1, "structure": "One Al lies 1.52 Å from the sheet's middle plane, in line with a site of Sn along the normal, with 3 Se at 2.38 Å and 1 Sn at 2.56 Å. Of the host's atoms, these have drawn apart: Se–Sn from 2.70 to 3.72 Å, Se–Sn from 2.70 to 3.73 Å and Se–Sn from 2.70 to 3.74 Å. The sheet bends by 0.2 Å across the cell.", "Bader_charges_e": ["Al +2.12"], "electrons_spread_over_the_cell": 1, "one_electron_levels_in_the_gap_eV": {"HSE06": ["0.16: up, filled, 66% on Se, 24% on Sn, 10% on Al", "0.16: down, filled, 66% on Se, 24% on Sn, 10% on Al"], "r²SCAN+rVV10 with spin–orbit coupling": ["0.08 (×2): filled"]}, "nearest_atoms": ["Al 0.00 0.00 1.39", "Se -2.05 -1.18 1.71", "Se 0.00 2.36 1.72", "Se 2.05 -1.18 1.70", "Sn 0.01 0.00 -1.17", "Se -2.14 1.24 -1.85", "Se 2.16 1.24 -1.86", "Se 0.02 -2.48 -1.87", "Sn -1.93 3.34 -0.02", "Sn -3.85 0.00 -0.03", "Sn 1.95 3.34 -0.02", "Sn 3.87 0.01 -0.03", "Sn 1.92 -3.35 -0.04", "Sn -1.92 -3.36 -0.04"]}], "lowest_neutral_shapes_of_the_search": [{"method": "r²SCAN+rVV10, roughly, in the small cell", "above_the_lowest_eV": 0.0, "net_spin_μB": 1, "structure": "One Al lies 1.53 Å from the sheet's middle plane, in line with a site of Sn along the normal, with 3 Se at 2.37 and 2.40 (×2) Å and 1 Sn at 2.56 Å. Of the host's atoms, these have drawn apart: Se–Sn from 2.71 to 3.71 Å, Se–Sn from 2.71 to 3.77 Å and Se–Sn from 2.71 to 3.81 Å."}, {"method": "r²SCAN+rVV10, roughly, in the small cell", "above_the_lowest_eV": 1.16, "net_spin_μB": 1, "structure": "One Al lies 0.16 Å beyond the sheet's outer plane of atoms, in a hollow, with 3 Se at 2.35 (×2) and 2.47 Å and 1 Sn at 2.65 Å. Of the host's atoms, these have drawn apart: Se–Sn from 2.71 to 3.17 Å and Se–Sn from 2.71 to 3.56 Å (×2)."}, {"method": "r²SCAN+rVV10, roughly, in the small cell", "above_the_lowest_eV": 1.45, "net_spin_μB": 1, "structure": "One Al lies 1.15 Å beyond the sheet's outer plane of atoms, in line with a site of Se on the sheet's far side along the normal, with 3 Se at 2.46 Å."}, {"method": "r²SCAN+rVV10, roughly, in the small cell", "above_the_lowest_eV": 1.68, "net_spin_μB": 1, "structure": "One Al lies 1.67 Å beyond the sheet's outer plane of atoms, in line with a site of Sn along the normal, with 3 Se at 2.65 and 2.75 (×2) Å."}], "run_times": ["r²SCAN+rVV10 single point in our DFT code (36 atoms): 18 s on 4 vCPUs (AMD EPYC).", "r²SCAN+rVV10 rough relaxations of the search, up to eight in turn, in our DFT code, 18 runs (37 atoms): 42 to 2,089 s each on 4 vCPUs (AMD EPYC, Intel Xeon).", "relaxations with a learned potential, and not DFT (37 atoms): 3 s on one shared H100.", "relaxations with the learned potential PET-MAD, and not DFT (37 atoms): 76 s on 16 vCPUs (Intel Xeon).", "r²SCAN+rVV10 single point in our DFT code, 5 runs (108 to 109 atoms): 45 to 138 s each on 16 vCPUs (AMD EPYC, Intel Xeon).", "r²SCAN+rVV10 relaxation in our DFT code, 14 runs (109 atoms): 91 to 1,487 s each on 16 vCPUs (AMD EPYC, Intel Xeon).", "HSE06 single point in our DFT code (108 atoms): 14 s on one H200.", "HSE06 relaxation in our DFT code, 3 runs (109 atoms): 12 to 20 s each on one H200.", "HSE06 relaxation in our DFT code, 4 runs (109 atoms): 16 to 38 s each on one H100.", "HSE06 relaxation in our DFT code (109 atoms): 824 s on 16 vCPUs (Intel Xeon).", "HSE06 search for a lower electronic state in our DFT code (109 atoms): 1,993 s on 32 vCPUs (Intel Xeon).", "r²SCAN+rVV10 search for a lower electronic state in our DFT code, 3 runs (109 atoms): 184 to 452 s each on 16 vCPUs (AMD EPYC, Intel Xeon).", "screened hybrid single point in our DFT code (108 atoms): 36 s on one H200.", "screened hybrid single point with a search for a lower electronic state in our DFT code (109 atoms): 105 s on one H100.", "rev-vdW-DF2 single point in our DFT code (108 atoms): 47 s on 16 vCPUs (AMD EPYC).", "rev-vdW-DF2 relaxation with a search for a lower electronic state in our DFT code, 3 runs (109 atoms): 76 to 490 s each on 16 vCPUs (AMD EPYC, Intel Xeon).", "r²SCAN+rVV10 spin–orbit single point in our DFT code (108 atoms): 14 s on one H200.", "r²SCAN+rVV10 spin–orbit single point with a search for a lower electronic state in our DFT code (109 atoms): 39 s on one H100.", "HSE06 search for a lower electronic state in our DFT code, 2 runs (109 atoms): 32 to 38 s each on one H200.", "screened hybrid single point with a search for a lower electronic state in our DFT code, 2 runs (109 atoms): 44 to 113 s each on one H200.", "r²SCAN+rVV10 spin–orbit single point with a search for a lower electronic state in our DFT code, 2 runs (109 atoms): 13 to 32 s each on one H200."]}